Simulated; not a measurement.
{"what": "The passage of one Mg atom through monolayer 1H-NbS₂ with one S vacancy in the upper face.", "series": ["Metals through monolayer 1H-NbS₂ with one S vacancy in the upper face (the metal changes)", "Mg through openings in monolayer 1H-NbS₂ (the opening changes)", "Mg through sheets with one chalcogen vacancy in the upper face (the sheet changes)"], "method": "Plane-wave PAW DFT in our DFT code, with a smooth cutoff about 330 eV, Gaussian smearing of 0.1 eV, a dipole correction and a search for lower electronic states at each minimum and top. Structures, and every value that names no other method, are from rev-vdW-DF2 on a shifted 2×2 k-mesh, at its own lattice constant. The values of r²SCAN+rVV10, RPBE are single points at those structures, and not their own minima or saddles. RPBE has no dispersion. In our tests r²SCAN+rVV10 made cells of this sheet magnetic with no guest, which is probably false and makes that method's values noisy. Each value under energies includes the change that rev-vdW-DF2 gave on a shifted 4×4 k-mesh. The periodic cell is neutral, with one guest, and the sheet free-standing, with no substrate, metal film or field. Energies are static, with no zero-point or thermal terms, and with collinear spin and no spin–orbit coupling.", "search": "The learned potential PET-MAD-S 1.6 proposed the structures: it dropped the atom on up to ten spots of each face (or of one, where they're alike) and put it at 16 random places in the sheet, all within 2.5 Å of the defect's middle, and relaxed 15 ways through, of which 3 had their minima relaxed in DFT. The minima and tops given here were then relaxed in rev-vdW-DF2, with every atom free and the cell fixed, the tops by a climbing elastic band. The atom was also dropped into the widest channel in rev-vdW-DF2 itself. The path is the lowest over all those hops, which may be joined through copies by symmetry. Hops that looked far lower than the highest weren't climbed. No path was tried on which the atom stays behind in place of one of the sheet's, so a lower route may exist. The landings and the path were chosen on the coarser k-mesh. In choosing the deepest minimum, one more within 0.15 eV of the lowest was also compared on the finer one.", "lab_check": "The barriers are unchecked, as we found no measured one for a metal's passage through a known opening. Against related measurements, mostly on supported sheets or bulk crystals, r²SCAN+rVV10 missed two of our marks. Taking a top under the free atom's energy plus 0.3 eV as passable, it gave 4 of 5 reported outcomes (3 of them inferred with DFT's help), but not the only one that was blocked, Au at bilayer silica. For K on graphene it gave a binding 46% (0.46 eV) stronger, and a height just over 7% lower, than those on graphite, against marks of 25% and 7%. It met our marks on 6 bond lengths in graphene's holes (1.2% off on average; 4 are EXAFS fits of N-doped carbon powders) and on adatoms' sites and magnetism (5 of 6 right, but not Co's site).", "known_errors": "The search can miss a lower path or minimum. A second one, with other random starts and twice the effort, moved 5 of 58 random cases' barriers by over 0.1 eV: one down by 0.4 eV (53%), and four up by 8 to 14%. Another learned potential led DFT to a barrier over 0.1 eV lower in 2 of 27 (by 4 to 5%), and to such a deeper minimum in 1 of 28 (by 7% of its binding). Cells about twice as large moved 10 barriers by 0.05 eV on average (1.5% of their mean, but 45% of the smallest), and their binding energies by up to 7%, though the cases that depend most on the k-mesh weren't among them. In 4 cases VASP, on the same structures, differed by up to 0.02 eV in the barrier (at most 8%) and up to 0.13 eV in the binding energy (29% of that one).", "definitions": "A minimum counts if the guest has pulled none of the sheet's atoms from its place and lies within 3.3 Å of the defect's axis, or else only where no other was found. A landing is the lowest such one that an atom dropped from that side relaxed into, which can lie within the sheet, or at which the proposed paths stopped at over 2.1 Å from the middle on that side, if the way from there has the same top. A barrier is the path's top over that landing, so it leaves out the energy to get away again afterwards. The binding energy is the free atom's and the empty sheet's, less that of the deepest minimum that counts, which needn't lie on the path. A height is over the sheet's middle plane, as that lies about the atom. The solid metal is hcp Mg.", "empty_sheet": {"cell": "Nb16S31", "unstrained_lattice_constant_A": 3.332, "faces_are_alike": false, "widest_straight_channel_radius_to_the_nuclei_A": 1.91, "cell_moment_muB": {"rev-vdW-DF2": 0.0, "r²SCAN+rVV10": 0.02, "RPBE": 0.0}, "work_function_of_the_upper_face_eV": 6.08, "about": "This is the lowest form that was found from starts near the plain cut. One whose atoms have hopped to other sites could be lower.", "largest_move_as_the_opening_relaxed_A": 0.56}, "free_atom_moment_muB": {"rev-vdW-DF2": 0.0, "r²SCAN+rVV10": 0.0, "RPBE": 0.0}, "energies": {"barrier_from_above_eV": {"rev-vdW-DF2": 2.32, "r²SCAN+rVV10": 2.31, "RPBE": 2.09}, "barrier_from_below_eV": {"rev-vdW-DF2": 2.32, "r²SCAN+rVV10": 2.45, "RPBE": 2.07}, "binding_energy_eV": {"rev-vdW-DF2": 2.12, "r²SCAN+rVV10": 2.48, "RPBE": 1.81}, "top_over_the_free_atom_eV": {"rev-vdW-DF2": 0.2, "r²SCAN+rVV10": -0.17, "RPBE": 0.28}, "deepest_minimum_over_the_solid_metal_eV": {"rev-vdW-DF2": -0.75}, "top_over_the_solid_metal_eV": {"rev-vdW-DF2": 1.57}, "deepest_minimum_over_an_adatom_on_the_perfect_sheet_eV": {"rev-vdW-DF2": 0.78, "r²SCAN+rVV10": 0.55, "RPBE": 0.63}, "top_over_an_adatom_on_the_perfect_sheet_eV": {"rev-vdW-DF2": 3.1, "r²SCAN+rVV10": 2.87, "RPBE": 2.71}}, "agreement": {"barrier_from_above": "The 3 functionals span 0.23 eV (10% of rev-vdW-DF2's value), and agree on the sign.", "binding_energy": "The 3 functionals span 0.67 eV (32% of rev-vdW-DF2's value), and agree on the sign.", "top_over_the_free_atom": "The 3 functionals span 0.45 eV (225% of rev-vdW-DF2's value), and differ in sign."}, "rates": {"about": "log₁₀ of the passages a second of an atom at the upper landing, by Arrhenius's law with an assumed, and not calculated, attempt frequency of 10¹³ per second. It leaves out getting away on the far side, and the atom's leaving by easier ways.", "at_100_C": {"rev-vdW-DF2": -18.3, "r²SCAN+rVV10": -18.2, "RPBE": -15.2, "spread_in_decades": 3.1}, "at_400_C": {"rev-vdW-DF2": -4.4, "r²SCAN+rVV10": -4.3, "RPBE": -2.6, "spread_in_decades": 1.7}}, "landing_from_above": {"height_A": 2.28, "nearest_neighbours_A": {"S": [2.52, 2.53], "Nb": [2.94, 2.94]}, "guest_hirshfeld_moment_muB": 0.0, "guest_bader_charge_e": 1.23, "largest_move_of_a_sheet_atom_A": 0.55, "cell_moment_muB": {"rev-vdW-DF2": 0.0, "r²SCAN+rVV10": 0.36, "RPBE": 0.05}, "work_function_of_the_upper_face_eV": 5.56}, "landing_from_below": {"height_A": -2.84, "nearest_neighbours_A": {"S": [2.37, 2.37, 2.38]}, "guest_hirshfeld_moment_muB": 0.0, "guest_bader_charge_e": 1.54, "largest_move_of_a_sheet_atom_A": 0.33, "cell_moment_muB": {"rev-vdW-DF2": 0.0, "r²SCAN+rVV10": 0.1, "RPBE": 0.31}, "work_function_of_the_upper_face_eV": 6.04}, "top_of_the_path": {"height_A": 0.08, "nearest_neighbours_A": {"S": [2.36, 2.37, 2.47, 2.58], "Nb": [3.09, 3.11]}, "guest_hirshfeld_moment_muB": 0.0, "guest_bader_charge_e": 1.61, "sheet_bonds_opened": ["Nb–S from 2.38 to 4.95 Å", "Nb–S from 2.42 to 4.40 Å", "Nb–S from 2.48 to 3.65 Å", "Nb–S from 2.50 to 4.73 Å"], "sheet_bonds_made": ["Nb–S from 5.15 to 2.63 Å", "Nb–S from 3.96 to 2.47 Å"], "largest_move_of_a_sheet_atom_A": 2.63, "cell_moment_muB": {"rev-vdW-DF2": 0.0, "r²SCAN+rVV10": 0.92, "RPBE": 0.0}, "work_function_of_the_upper_face_eV": 5.66, "energy_of_bending_the_sheet_alone_eV": 3.74}, "lower_minimum_away_from_the_opening": {"under_the_deepest_that_counts_eV": 0.3, "height_A": 2.81, "from_the_axis_A": 3.88, "nearest_neighbours_A": {"S": [2.33, 2.35, 2.36]}}, "path": {"about": "From above to below, in rev-vdW-DF2, without the finer mesh. Energies count from the landing from above, and the images' include the smearing's entropy.", "steps": [{"minimum_eV": 0.0, "height_A": 2.28, "nearest_neighbours_A": {"S": [2.52, 2.53], "Nb": [2.94, 2.94]}}, {"hop": "climbed", "top_eV": 2.37, "images_height_A": [2.28, 2.42, 2.2, 1.99, 0.08, -1.74, -1.99, -2.19, -2.84], "images_eV": [0.02, 0.35, 1.22, 2.28, 2.38, 1.95, 1.05, 0.47, 0.01], "images_cell_moment_muB": [0, 0, 0, 0, 0, 0, 0, 0, 0]}, {"minimum_eV": 0.02, "height_A": -2.84, "nearest_neighbours_A": {"S": [2.37, 2.37, 2.38]}}], "crosses_this_far_from_the_axis_A": 1.7, "higher_paths_tops_eV": [2.52]}, "structures": {"about": "Cartesian positions in Å, from rev-vdW-DF2, of the guest and of 24 of the sheet's atoms about its way.", "cell": [[13.329, 0.0, 0.0], [-6.664, 11.543, 0.0], [0.0, 0.0, 17.0]], "empty": ["Nb -1.89 1.09 -0.05", "S 0.00 0.00 -1.00", "Nb -3.37 3.80 0.00", "S -1.65 2.89 1.57", "S -1.70 2.93 -1.62", "Nb 0.01 -2.19 -0.06", "S 1.67 -2.87 1.56", "S 1.69 -2.93 -1.63", "Nb 1.90 1.09 -0.06", "S 3.32 -0.01 1.56", "S 3.38 0.00 -1.63", "Nb 0.00 3.83 -0.02", "S 1.65 2.88 1.57", "S 1.69 2.93 -1.63", "Nb 3.33 -1.92 -0.03", "Nb 3.37 3.80 0.00", "Nb -4.98 1.02 0.00", "S -3.33 -0.01 1.57", "S -3.38 0.00 -1.62", "S -5.02 2.90 1.59", "S -5.03 2.90 -1.58", "Nb -3.31 -1.92 -0.02", "S -1.67 -2.87 1.57", "S -1.69 -2.93 -1.63"], "landing_from_above": ["Mg 0.00 1.01 2.21", "Nb -1.72 1.01 -0.17", "S -0.01 -0.03 -1.55", "Nb -3.30 3.80 0.03", "S -1.63 2.84 1.60", "S -1.68 2.94 -1.62", "Nb 0.00 -1.99 -0.07", "S 1.63 -2.81 1.56", "S 1.67 -2.91 -1.60", "Nb 1.70 1.01 -0.18", "S 3.23 0.00 1.51", "S 3.36 -0.03 -1.63", "Nb -0.01 3.85 -0.02", "S 1.62 2.84 1.59", "S 1.68 2.94 -1.61", "Nb 3.32 -1.93 -0.03", "Nb 3.32 3.82 0.04", "Nb -4.94 0.97 0.01", "S -3.23 -0.01 1.53", "S -3.37 -0.03 -1.63", "S -5.00 2.88 1.60", "S -5.01 2.90 -1.52", "Nb -3.32 -1.93 -0.03", "S -1.64 -2.81 1.57", "S -1.67 -2.91 -1.59"], "landing_from_below": ["Mg 0.00 1.81 -2.84", "Nb -1.84 1.01 0.01", "S 0.00 -0.03 -1.33", "Nb -3.36 3.83 0.00", "S -1.64 2.87 1.55", "S -1.72 2.91 -1.64", "Nb 0.00 -2.10 -0.03", "S 1.66 -2.85 1.59", "S 1.68 -2.90 -1.61", "Nb 1.84 1.01 0.01", "S 3.32 -0.01 1.59", "S 3.35 -0.01 -1.60", "Nb 0.00 3.87 -0.03", "S 1.64 2.87 1.55", "S 1.72 2.91 -1.64", "Nb 3.32 -1.93 -0.01", "Nb 3.35 3.83 0.00", "Nb -4.97 0.99 0.00", "S -3.33 -0.01 1.60", "S -3.35 -0.01 -1.60", "S -5.01 2.89 1.57", "S -5.02 2.89 -1.57", "Nb -3.32 -1.93 0.00", "S -1.66 -2.86 1.59", "S -1.68 -2.90 -1.61"], "top_of_the_path": ["Mg -1.14 1.33 0.32", "Nb -3.88 0.86 1.67", "S 0.09 -0.08 -1.14", "Nb -3.34 3.98 -0.02", "S -2.21 2.59 2.00", "S -1.62 2.94 -1.48", "Nb 0.16 -2.20 -0.05", "S 1.83 -2.86 1.53", "S 1.75 -2.92 -1.69", "Nb 2.01 1.11 -0.48", "S 3.34 0.07 1.33", "S 3.54 -0.04 -1.88", "Nb 0.13 4.08 -0.37", "S 1.51 2.77 1.24", "S 1.78 3.02 -1.92", "Nb 3.45 -1.91 -0.14", "Nb 3.41 3.87 -0.18", "Nb -5.35 1.29 -0.71", "S -3.21 -0.94 2.86", "S -3.24 0.10 -0.54", "S -5.13 2.96 1.32", "S -4.89 3.23 -1.90", "Nb -3.29 -2.11 0.57", "S -1.36 -3.02 1.73", "S -1.74 -2.80 -1.38"]}, "run_times": ["relaxation with rev-vdW-DF2 in our DFT code (3 atoms): 11 s on 8 vCPUs (AMD EPYC).", "starting structures, relaxed by the learned potential PET-MAD-S 1.6 (47 atoms): 49 s on 4 vCPUs (AMD EPYC).", "rev-vdW-DF2 relaxations in our DFT code, with searches for lower electronic states, 26 runs (47 to 48 atoms): 53 to 255 s each on 16 vCPUs (AMD EPYC, Intel Xeon).", "a search for resting places and paths, by the learned potential PET-MAD-S 1.6 (48 atoms): 1,048 s on 8 vCPUs (AMD EPYC).", "rev-vdW-DF2 climbing elastic band in our DFT code, with a search for lower electronic states at its top, 6 runs (48 atoms): 301 to 690 s each on 16 vCPUs (Intel Xeon).", "single points in our DFT code, with searches for lower electronic states, by rev-vdW-DF2, r²SCAN+rVV10, RPBE, 6 runs (1 to 48 atoms): 27 to 2,268 s each on 16 vCPUs (AMD EPYC, AMD EPYC 9755, Intel Xeon).", "single points in our DFT code, with searches for lower electronic states, by rev-vdW-DF2 (47 atoms): 67 s on 16 vCPUs (Intel Xeon).", "rev-vdW-DF2 relaxation of the solid metal in our DFT code (2 atoms): 11 s on 8 vCPUs (Intel Xeon)."]}